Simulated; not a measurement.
{"film": "amorphous Ga–Zn oxide (Ga:Zn = 1:1)", "defect": "an oxygen vacancy", "method": "Plane-wave PAW DFT in VASP 6.6.1, with the potentials In_d, Ga_d_GW, Zn, O and H, at 450 eV, in a periodic amorphous cell of about 72 metal atoms, made self-consistent at the one k-point (¼, ¼, ¼). Each run begins with a rough one in PBEsol, which in a charged cell gives a BRMIX warning, as it starts from neutral atoms. Every run is a single point at a structure that r²SCAN relaxed in our DFT code, in a cell that a learned potential had quenched. A defect's structure is a minimum from a search about one site. It needn't be the lowest there, nor its charge the stable one. The cell has one defect for about 100 O, and a uniform background cancels any charge. Its O are matched to the perfect film's by the least movement, which also names any vacant site, and a distance from the defect is from the nearest of that site and its H. r²SCAN and LAK are meta-GGAs, and HSE06 is a screened hybrid. A hyperfine coupling, as ESR or ENDOR sees it, is between the cell's one unpaired electron and a nucleus, with the atoms at rest, scalar relativity and no spin–orbit coupling. It has an isotropic (Fermi contact) part and a dipolar one, and its principal values include both. The core's polarisation is included for O, and left out for the metals. The nuclear g-factors are 5.586 for ¹H, −0.758 for ¹⁷O, 1.231 for ¹¹⁵In, 1.344 for ⁶⁹Ga and 0.350 for ⁶⁷Zn, from PySCF's table. An atom's spin is that within its own sphere, so the atoms' spins add up to less than one, and H's small sphere holds only about 37% of a neutral H atom's. The spread is the share of the atoms over which the spin lies, by the participation ratio of their spins' sizes. The pattern's standard deviation is that in field of all the ESR lines together, resolved splittings included, from the couplings of all the cell's In, Ga and H, taken as those isotopes, over all directions, at a g of 2 and in a much greater field. It isn't one line's width, and where one nucleus gives most of it, ESR may see separate lines. In, Ga and Zn count as bonded to O within 2.65, 2.35 and 2.5 Å, and to H within 2.45, 2.2 and 2.25, and H to O within 1.3.", "film's_making": "The film is modelled by 8 cubic, periodic and stoichiometric cells of 162 atoms, with no surface and no hydrogen of their own. A learned potential cooled each from a melt, at 10 K/ps from 1,900 to 700 K, at no pressure. r²SCAN relaxed the cells to zero pressure, though a cube keeps a shear stress of about 1 GPa, and aged them: it put a vacancy (neutral, and +2) or a proton at each O, or a hydride beside each metal atom, relaxed, undid that and relaxed again, and kept any form that was over 0.04 eV lower with no O–O or metal–metal bond. A wider search can still find lower ones. A sputtered or ALD film isn't made so, and its structure may differ.", "known_errors": "Such a form is almost never the stable one, and many sites have none. Of about 2,100, 99% lay over the mean of the two neighbouring charges in HSE06, and a neutral H atom by 1.7 to 3.2 eV. In eight small radicals in r²SCAN, each element's largest principal values were on average within 3% of those of PySCF with all electrons. In another, whose spin lies in a p orbital of O, r²SCAN's isotropic part there was 50% too large, and HSE06's 4%. At a Zn with spin in its d shell, the core's term that is left out can exceed the isotropic coupling. In six defects' cells in r²SCAN, four k-points moved the largest isotropic coupling by at most 3%, though in three the gap closed, so a larger cell, which wasn't tried, might not hold the electron so. LAK's and HSE06's values are at r²SCAN's structure, and would differ at their own. No second code has repeated a film.", "lab_check": "Against the largest principal values at ten nuclei, of interstitial Zn in ZnSe, H in CaF₂, muonium in MgO and the radicals ZnH, GaO and InO, HSE06's median miss was 5%, with eight within 30%, which passes our bars of 15% and three quarters. r²SCAN's was 5%, and LAK's 6%. But the only Ga and In among them, in GaO and InO, were 46 and 68% too small in HSE06, 30 and 44% in r²SCAN, and 10 and 12% in LAK. We found no measured coupling of a vacancy, or in a film.", "series": "Hyperfine couplings: oxygen vacancies in amorphous Ga–Zn oxide (Ga:Zn = 1:1)", "cell": {"name": "cell 5, site 101", "atoms_with_no_defect": "Ga36 Zn36 O90", "side_Å": 12.7, "film's_density_g/cm³": 5.17}, "charge": "+1", "metals_about_the_vacant_site_in_the_perfect_film": "Ga2Zn", "atoms_within_4_Å_of_the_defect_or_described_below,_by_their_numbers_in_this_cell,_xyz_in_Å": "the vacant site: 0.00 0.00 0.00; Ga 26: 0.12 1.04 1.55; Zn 70: 0.68 -1.60 1.31; O 81: -1.39 -0.70 -2.14; O 119: -2.78 0.51 0.15; O 156: -1.00 2.49 1.20; Ga 35: -2.32 0.83 -1.60; O 93: 1.04 1.06 -2.66; Ga 23: 0.24 -0.65 -2.97; O 135: 1.83 1.57 1.90; O 114: -0.83 0.45 2.98; O 120: 1.69 -2.96 0.56; O 96: 1.13 3.26 -0.43; O 149: -1.69 2.55 -1.92; Ga 18: -2.80 1.93 1.30; O 131: 1.39 -2.02 -2.73; Zn 63: 0.36 3.02 -2.14; O 75: -0.30 -2.43 2.83; Zn 43: 2.77 2.60 0.41; Zn 71: 3.02 0.80 -2.38; Zn 65: -1.52 1.98 4.08; Ga 3: -1.28 -1.14 3.74", "about_this_form": ["A wider search in r²SCAN has since found a lower form at this site and charge."], "electrons": "one more than O²⁻, OH⁻, H⁻ and H₂ need", "spin's_spread": {"r²SCAN": 0.045, "LAK": 0.045, "HSE06": 0.038}, "atom_with_the_most_spin_in_its_sphere": {"r²SCAN": "Zn 70", "LAK": "Zn 70", "HSE06": "Zn 70"}, "nuclei,_which_are_any_H_and_the_atoms_with_the_most_spin_or_contact_density": [{"nucleus": "⁶⁷Zn of atom 70", "neighbours": "O at 1.85 and 2.00 Å; nearest metal Ga at 2.71 Å", "from_the_defect_Å": 2.17, "in_the_perfect_film": "O at 1.90, 1.91 and 1.94 Å; nearest metal Zn at 2.83 Å", "moved_from_there_Å": 1.39, "spin_in_s,_p_and_d": {"r²SCAN": "0.081 0.067 0.001", "LAK": "0.083 0.069 0.000", "HSE06": "0.086 0.068 0.002"}, "isotropic_coupling_MHz": {"r²SCAN": 365, "LAK": 358, "HSE06": 379}, "principal_values_MHz": {"r²SCAN": [353, 356, 385], "LAK": [346, 349, 380], "HSE06": [367, 369, 401]}}, {"nucleus": "⁶⁹Ga of atom 26", "neighbours": "O at 1.82, 1.82 and 1.87 Å; nearest metal Zn at 2.71 Å", "from_the_defect_Å": 1.87, "in_the_perfect_film": "O at 1.82, 1.82, 1.84 and 1.89 Å; nearest metal Ga at 3.03 Å", "moved_from_there_Å": 0.03, "spin_in_s,_p_and_d": {"r²SCAN": "0.040 0.075 0.015", "LAK": "0.039 0.071 0.014", "HSE06": "0.045 0.082 0.016"}, "isotropic_coupling_MHz": {"r²SCAN": 739, "LAK": 721, "HSE06": 812}, "principal_values_MHz": {"r²SCAN": [684, 687, 845], "LAK": [665, 666, 832], "HSE06": [753, 755, 927]}}, {"nucleus": "¹⁷O of atom 114", "neighbours_(and_how_many_O_each_metal_has)": "Ga at 1.81 Å (4 O), Ga at 1.82 Å (3 O), Zn at 2.00 Å (5 O)", "from_the_defect_Å": 3.13, "in_the_perfect_film": "Ga at 1.81 Å (4 O), Ga at 1.82 Å (4 O), Zn at 2.03 Å (5 O)", "moved_from_there_Å": 0.07, "spin_in_s,_p_and_d": {"r²SCAN": "0.004 0.090 0.000", "LAK": "0.005 0.089 0.000", "HSE06": "0.005 0.085 0.000"}, "isotropic_coupling_MHz": {"r²SCAN": -35.5, "LAK": -40.6, "HSE06": -37.0}, "principal_values_MHz": {"r²SCAN": [-17.2, -17.5, -71.9], "LAK": [-23.6, -23.9, -74.2], "HSE06": [-19.4, -19.9, -71.8]}}, {"nucleus": "¹⁷O of atom 135", "neighbours_(and_how_many_O_each_metal_has)": "Ga at 1.82 Å (3 O), Ga at 1.88 Å (4 O), Zn at 2.04 Å (4 O)", "from_the_defect_Å": 3.07, "in_the_perfect_film": "Ga at 1.82 Å (4 O), Ga at 1.85 Å (4 O), Zn at 2.05 Å (4 O)", "moved_from_there_Å": 0.11, "spin_in_s,_p_and_d": {"r²SCAN": "0.005 0.080 0.000", "LAK": "0.006 0.084 0.000", "HSE06": "0.006 0.077 0.000"}, "isotropic_coupling_MHz": {"r²SCAN": -45.1, "LAK": -49.3, "HSE06": -44.6}, "principal_values_MHz": {"r²SCAN": [-28.6, -29.3, -77.4], "LAK": [-33.2, -33.8, -80.9], "HSE06": [-28.4, -29.0, -76.4]}}, {"nucleus": "⁶⁷Zn of atom 65", "neighbours": "O at 1.97, 2.00, 2.09, 2.10 and 2.12 Å; nearest metal Ga at 2.88 Å", "from_the_defect_Å": 4.78, "in_the_perfect_film": "O at 2.00, 2.03, 2.08, 2.09 and 2.13 Å; nearest metal Ga at 2.92 Å", "moved_from_there_Å": 0.03, "spin_in_s,_p_and_d": {"r²SCAN": "0.002 0.002 0.010", "LAK": "0.002 0.002 0.008", "HSE06": "0.002 0.002 0.005"}, "isotropic_coupling_MHz": {"r²SCAN": 8.6, "LAK": 9.3, "HSE06": 8.2}, "principal_values_MHz": {"r²SCAN": [6.1, 8.1, 11.5], "LAK": [7.1, 8.7, 11.9], "HSE06": [6.8, 7.7, 10.1]}}, {"nucleus": "⁶⁹Ga of atom 3", "neighbours": "O at 1.81, 1.83, 1.85 and 1.86 Å; nearest metal Zn at 3.05 Å", "from_the_defect_Å": 4.11, "in_the_perfect_film": "O at 1.81, 1.82, 1.84 and 1.89 Å; nearest metal Zn at 3.07 Å", "moved_from_there_Å": 0.06, "spin_in_s,_p_and_d": {"r²SCAN": "-0.001 -0.002 0.001", "LAK": "-0.002 -0.002 0.001", "HSE06": "-0.001 -0.002 0.001"}, "isotropic_coupling_MHz": {"r²SCAN": -24.4, "LAK": -28.1, "HSE06": -21.2}, "principal_values_MHz": {"r²SCAN": [-23.3, -24.6, -25.2], "LAK": [-27.0, -28.5, -28.7], "HSE06": [-20.3, -21.3, -21.9]}}], "ESR_pattern's_standard_deviation_mT": {"whole": {"r²SCAN": 29.7, "LAK": 29.0, "HSE06": 32.6}, "without_the_nucleus_that_adds_most": {"r²SCAN": 1.5, "LAK": 1.5, "HSE06": 1.3}}, "run_times": ["r²SCAN single point with spin, and hyperfine couplings, in VASP (161 atoms): 890 s on 16 vCPUs (Intel Xeon).", "LAK single point with spin, and hyperfine couplings, in VASP (161 atoms): 2,281 s on 16 vCPUs (AMD EPYC).", "HSE06 single point with spin, and hyperfine couplings, in VASP (161 atoms): 2,906 s on 32 vCPUs (Intel Xeon)."]}